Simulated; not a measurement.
{"formula": "Cs2PaS3", "space_group": "C2/m", "property": "band gap", "method": {"name": "HSE06, without phonons or spin–orbit coupling", "program": "dft", "known_error": "We have no test on such magnets, and in our tests on four magnetic dioxides of actinides HSE06 missed the measured gap by 0.3 eV on average."}, "notes": ["Spin–orbit coupling, which is left out, splits a partly filled f shell, and may change this gap markedly.", "Coordinates of k are in the reciprocal axes of the conventional cell.", "The remaining notes are on the crystal's structure and ground state.", "Few compounds of Pa have been made, so a missing competing phase is likelier than usual.", "A partly filled 5f shell has several states in r²SCAN, and a calculation can end in one that is up to 0.1 eV per atom above the lowest, with another gap and another ranking of the magnetic orders.", "r²SCAN puts the filled 5f levels of protactinium too high and the empty ones too low, so the real gap may be much wider than r²SCAN's.", "r²SCAN+rVV10 can choose the wrong magnetic order, or give one to a crystal that really has none."], "caution": "The crystal's structure or ground state is in some doubt; see the notes after the results.", "values": {"band_gap_eV": 2.41, "gap_type": "indirect, but nearly direct", "valence_top_at": "Γ", "conduction_bottom_at": "zone-boundary point k = (0.5, 0.5, −0.5)", "least_direct_gap_eV": 2.44, "least_direct_gap_at": "zone-boundary point k = (0.5, 0.5, −0.5)", "band_gap_with_spin_orbit_eV": null}, "structure": {"cell": {"a": 7.557, "b": 13.015, "c": 8.425, "beta": 107.54}, "sites": [["Cs", "2a", 0, 0, 0], ["Cs", "2d", 0, 0.5, 0.5], ["Cs", "4g", 0, 0.3518, 0], ["Pa", "4h", 0, 0.1679, 0.5], ["S", "4i", 0.1717, 0, 0.6871], ["S", "8j", 0.2355, 0.1974, 0.305]], "relaxed_in": "r²SCAN+rVV10", "starting_structure": "a guess, made by putting other elements into another crystal's structure, and relaxing or resizing it with learned potentials"}, "ground_state": {"method": "r²SCAN+rVV10", "program": "dft", "energy_above_hull_meV_per_atom": 0, "band_gap_eV": 0.81, "band_gap_with_spin_orbit_eV": 0.64, "magnetic_order": "antiferromagnetic"}, "notes_on_the_results": {"notes": ["HSE06 with spin–orbit coupling isn't set up here for magnets. The change that the coupling makes in r²SCAN+rVV10 would leave a gap of 2.24 eV, but what it does to this partly filled shell there needn't hold in HSE06.", "The remaining notes are on the crystal's structure and ground state.", "The ground state's moments on protactinium are the spins alone, without the orbital moments that spin–orbit coupling brings. The real moments on protactinium, and their order, may be quite different, or they may vanish."]}, "run_times": {"this_property": ["HSE06 single point with band energies, 2 runs (12 atoms, 3×3×3 k-mesh, bands at 5 k-points, spin-polarised): 4.3 to 4.4 min each on 16 vCPUs (AMD EPYC).", "PBEsol+U single point, 2 runs (12 atoms, 8 k-points, spin-polarised): 41 s to 5.0 min each on 4 vCPUs (Intel Xeon).", "PBEsol+U search for the lowest filling of the orbitals (12 atoms, 8 k-points, spin-polarised, light settings): 3.2 min on 4 vCPUs (Intel Xeon).", "Together these used 2.9 vCPU-hours."]}}